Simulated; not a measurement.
{"formula": "Rh2AsO6", "space_group": "Pnnm", "property": "relaxed structure and formation energy", "method": {"name": "r²SCAN", "program": "dft", "known_error": "On oxides and halides in our tests, it missed measured formation enthalpies by 0.07 eV per atom and volumes by 1% on average. Its competing phases and elements may have used any of our builds. Put on one zero, their energies agreed within 0.13 meV per atom in nine of ten, but about one magnetic run in fifty ended in another state."}, "notes": ["A learned potential took the relaxation's first steps, and DFT finished it. No distortion of lower symmetry was looked for, except any that an order of spins or orbitals brings, so the crystal may be unstable against one.", "The hull is built from a list of measured and predicted phases of these elements, in the same method. Most of those were relaxed by a learned potential and then loosely by DFT, which in a few left the potential's cell as it was.", "In our tests the cohesive energies of 22 transition metals missed by 0.4 eV per atom on average, and a compound carries its elements' errors in proportion.", "The states at the Fermi level are averaged over about 0.1 eV.", "A label such as O1 counts that element's sites, in the structure's order.", "The formation energy is relative to fcc Rh, black As (not its usual form) and O₂ molecules.", "Without a U, r²SCAN can turn an insulating oxide or halide with moments into a metal.", "r²SCAN can give a metal moments that are too large, or that the real one lacks, and can choose the wrong order."], "caution": "Some of these results are doubtful; see the notes after them.", "structure": {"cell": {"a": 4.44, "b": 5.031, "c": 8.408}, "sites": [["Rh", "4e", 0, 0, 0.181], ["As", "2c", 0, 0.5, 0], ["O", "4g", 0.2131, 0.1849, 0], ["O", "8h", 0.2322, 0.6629, 0.1557]], "relaxed_in": "r²SCAN", "before_relaxation": {"source": "a calculated one from the Alexandria database", "space_group": "Pnnm", "cell": {"a": 4.509, "b": 5.108, "c": 8.546}, "sites": [["Rh", "4e", 0, 0, 0.181], ["As", "2c", 0, 0.5, 0], ["O", "4g", 0.2128, 0.182, 0], ["O", "8h", 0.2347, 0.6649, 0.1554]]}}, "values": {"formation_energy_eV_per_atom": -1.049, "energy_above_hull_meV_per_atom": 13, "cohesive_energy_eV_per_atom": 4.47, "band_gap_eV": 0.0, "states_at_fermi_level_per_eV_per_atom": 0.41, "unenhanced_sommerfeld_coefficient_mJ_per_K2_per_mol_of_atoms": 0.97, "density_g_per_cm3": 6.66, "volume_Å3_per_atom": 10.43, "magnetic_order": "ferromagnetic", "kind_of_order_is_decided_in_this_method": false, "net_moment_μB_per_formula_unit": 1.0, "dimensions_of_bonding": 3, "is_polar": false, "nearest_neighbours_Å": {"As–O": 1.85, "Rh–O": 1.99}, "neighbours": {"Rh": "6 O (2 at 1.99, 2 at 2.00 and 2 at 2.02 Å) [RhO₆ octahedron, angles 77 to 97°]", "As": "6 O (2 at 1.85 and 4 at 1.86 Å) [AsO₆ octahedron, angles 85 to 95°]", "O1": "1 As at 1.85 Å and 2 Rh at 2.02 Å", "O2": "1 As at 1.86 Å and 2 Rh at 1.99 and 2.00 Å"}, "shortest_distances_of_other_pairs_Å": {"Rh–Rh": 3.04}, "lowest_mixture_of_other_formulas": [{"formula": "RhAsO4", "space_group": "Fdd2", "share_of_atoms": 0.667, "formation_energy_eV_per_atom": -1.116, "structure_is_from": "our own calculations"}, {"formula": "RhO2", "space_group": "P4_2/mnm", "share_of_atoms": 0.333, "formation_energy_eV_per_atom": -0.956, "structure_is_from": "the Materials Project"}], "energy_above_that_mixture_meV_per_atom": 13}, "notes_on_the_results": {"notes": ["Through its 6 O, Rh shares edges with 1 Rh and 2 As, and corners with 4 Rh (Rh–O–Rh 126°) and 2 As. Through its 6 O, As shares edges with 4 Rh, and corners with 4 Rh.", "Another structure of this formula, one from Alexandria in space group P4_2/mnm, lies 13 meV per atom below the crystal. That structure has a formation energy of −1.062 eV per atom and 10.0 Å³ per atom, and is listed with 18 atoms in its primitive cell. On its own mesh of k-points, that structure's gap is zero in r²SCAN (a full calculation may find another magnetic order, and a gap that differs by about 1 eV).", "The relaxed crystal is itself among the listed phases, one from Alexandria.", "The magnetic order is undecided, since the lowest states are too close to rank with confidence."]}, "run_times": {"relaxation_and_ground_state": ["The learned potential PET-MAD, first guess at the structure, which DFT may not use (18 atoms): 12 s on 4 vCPUs (AMD EPYC).", "r²SCAN single point, 2 runs (18 atoms): 13 s (144 k-points, light settings) and 15 s (48 k-points, spin-polarised) on 4 vCPUs (AMD EPYC).", "r²SCAN single point, 21 runs (spin-polarised): from 5 s (18 atoms, 150 k-points, light settings) to 27 s (18 atoms, 480 k-points) on 16 vCPUs (AMD EPYC), summing to 5.6 min.", "r²SCAN relaxation, 5 runs (spin-polarised): from 22 s (18 atoms, 216 k-points, 7 steps) to 73 s (36 atoms, 108 k-points, 6 steps) on 16 vCPUs (AMD EPYC), summing to 4.6 min.", "r²SCAN single point with band energies, 3 runs (18 atoms, 480 k-points, spin-polarised): from 21 s (bands at 33 k-points) to 38 s (bands at 215 k-points) on 16 vCPUs (AMD EPYC), summing to 84 s.", "Together these used 3.1 vCPU-hours."]}}